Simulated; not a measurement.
{"series": "Exchange of hydroxide, oxide or water for L, with a charge of −1, and a proton, to give Zr(IV) with 1 × L, at a net charge of +2", "what_changes": "the ligand L", "about": "These values are gathered from the members' own records, and the series may have further members that aren't given here. A pair of members is compared in the methods that have both. The methods disagree on it if two put it in opposite orders, each by more than any stated margin, and it's otherwise too close to tell if one is within that margin. Signs are counted likewise. A percentage is null where the mean size is within the margin. Agreement between methods doesn't show that they're right.", "quantities": [{"quantity": "log₁₀ K of exchange, with 12 outer waters", "methods_and_checks": ["Single points in def2-TZVPD and SMD water, with any CCSD(T) in a local approximation (DLPNO) and near its basis limit, on B3LYP-D4's structures and vibrations of the lowest forms that a learned potential proposed, at 25 °C. Any CCSD(T) has ωB97M-V's outer waters. All methods share their arrangements, which scatter by about 6 kJ/mol a solute, so small differences between members may be chance. We found too few measured constants of this sort to check it. As a rough guide, this is the check of our binding constants. Against 553 binding constants that were measured, or follow from measured constants, ωB97M-V's values with 12 outer waters were 2.5 powers of ten off on average (50% of their mean size), with a mean error of +1.8."], "members": [{"member": "chloride, as Cl⁻", "note": "[Zr(OH)₂(H₂O)₆]²⁺ + Cl⁻ + H⁺ ⇌ [ZrCl(OH)(H₂O)₆]²⁺ + H₂O.", "ωB97M-V": -1.2, "PBE0-D3(BJ)": -0.8, "r²SCAN-D4": -2.5, "CCSD(T)": 0.6}, {"member": "nitrate, as NO₃⁻", "note": "[Zr(OH)₂(H₂O)₆]²⁺ + NO₃⁻ + H⁺ ⇌ [Zr(NO₃)(OH)(H₂O)₅]²⁺ + 2 H₂O.", "ωB97M-V": 1.7, "PBE0-D3(BJ)": 3.9, "r²SCAN-D4": 2.0, "CCSD(T)": 3.9}], "agreement": {"margin": 0.5, "all methods": {"on_each_member's_sign": {"agree": 1, "disagree": 1}, "on_each_pair's_order": {"agree": 1, "disagree": 0}}, "PBE0-D3(BJ) against ωB97M-V": {"on_each_member's_sign": {"agree": 2, "disagree": 0}, "on_each_pair's_order": {"agree": 1, "disagree": 0}, "mean_difference": 1.3, "mean_absolute_difference_as_percent_of_the_mean_size": 89.7, "mean_absolute_difference_in_changes_between_members_as_percent_of_their_mean_size": 62.1}, "r²SCAN-D4 against ωB97M-V": {"on_each_member's_sign": {"agree": 2, "disagree": 0}, "on_each_pair's_order": {"agree": 1, "disagree": 0}, "mean_difference": -0.5, "mean_absolute_difference_as_percent_of_the_mean_size": 55.2, "mean_absolute_difference_in_changes_between_members_as_percent_of_their_mean_size": 55.2}, "CCSD(T) against ωB97M-V": {"on_each_member's_sign": {"agree": 1, "disagree": 1}, "on_each_pair's_order": {"agree": 1, "disagree": 0}, "mean_difference": 2.0, "mean_absolute_difference_as_percent_of_the_mean_size": 137.9, "mean_absolute_difference_in_changes_between_members_as_percent_of_their_mean_size": 13.8}}}, {"quantity": "log₁₀ K of exchange, with no outer waters", "methods_and_checks": ["Single points in def2-TZVPD and SMD water, with any CCSD(T) in a local approximation (DLPNO) and near its basis limit, on B3LYP-D4's structures and vibrations of the lowest forms that a learned potential proposed, at 25 °C. Each species' form was chosen by ωB97M-V, allowing for outer waters, and so needn't be its lowest without them, or in another method. We found too few measured constants of this sort to check it. As a rough guide, this is the check of our binding constants. Against 553 binding constants that were measured, or follow from measured constants, ωB97M-V's values with no outer waters were 9.3 powers of ten off on average (185% of their mean size), with a mean error of +9.3."], "members": [{"member": "chloride, as Cl⁻", "note": "[Zr(OH)₂(H₂O)₆]²⁺ + Cl⁻ + H⁺ ⇌ [ZrCl(OH)(H₂O)₆]²⁺ + H₂O.", "ωB97M-V": 4.4, "PBE0-D3(BJ)": 7.7, "r²SCAN-D4": 6.2, "LC-ωPBE-D3(BJ)": 8.0, "CCSD(T)": 7.8}, {"member": "nitrate, as NO₃⁻", "note": "[Zr(OH)₂(H₂O)₆]²⁺ + NO₃⁻ + H⁺ ⇌ [Zr(NO₃)(OH)(H₂O)₅]²⁺ + 2 H₂O.", "ωB97M-V": 1.6, "PBE0-D3(BJ)": 4.2, "r²SCAN-D4": 3.5, "LC-ωPBE-D3(BJ)": 4.6, "CCSD(T)": 5.5}], "agreement": {"margin": 0.5, "all methods": {"on_each_member's_sign": {"agree": 2, "disagree": 0}, "on_each_pair's_order": {"agree": 1, "disagree": 0}}, "PBE0-D3(BJ) against ωB97M-V": {"on_each_member's_sign": {"agree": 2, "disagree": 0}, "on_each_pair's_order": {"agree": 1, "disagree": 0}, "mean_difference": 2.95, "mean_absolute_difference_as_percent_of_the_mean_size": 98.3, "mean_absolute_difference_in_changes_between_members_as_percent_of_their_mean_size": 25.0}, "r²SCAN-D4 against ωB97M-V": {"on_each_member's_sign": {"agree": 2, "disagree": 0}, "on_each_pair's_order": {"agree": 1, "disagree": 0}, "mean_difference": 1.85, "mean_absolute_difference_as_percent_of_the_mean_size": 61.7, "mean_absolute_difference_in_changes_between_members_as_percent_of_their_mean_size": 3.6}, "LC-ωPBE-D3(BJ) against ωB97M-V": {"on_each_member's_sign": {"agree": 2, "disagree": 0}, "on_each_pair's_order": {"agree": 1, "disagree": 0}, "mean_difference": 3.3, "mean_absolute_difference_as_percent_of_the_mean_size": 110.0, "mean_absolute_difference_in_changes_between_members_as_percent_of_their_mean_size": 21.4}, "CCSD(T) against ωB97M-V": {"on_each_member's_sign": {"agree": 2, "disagree": 0}, "on_each_pair's_order": {"agree": 1, "disagree": 0}, "mean_difference": 3.65, "mean_absolute_difference_as_percent_of_the_mean_size": 121.7, "mean_absolute_difference_in_changes_between_members_as_percent_of_their_mean_size": 17.9}}}, {"quantity": "the product's shortest bond from the centre to that ligand, in Å", "methods_and_checks": ["B3LYP-D4 in C-PCM water, with no outer waters. Each species' form was chosen by ωB97M-V, allowing for outer waters, and so needn't be its lowest without them, or in another method."], "members": [{"member": "chloride, as Cl⁻", "note": "In [ZrCl(OH)(H₂O)₆]²⁺.", "B3LYP-D4": 2.511}, {"member": "nitrate, as NO₃⁻", "note": "In [Zr(NO₃)(OH)(H₂O)₅]²⁺.", "B3LYP-D4": 2.278}]}]}